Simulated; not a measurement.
{"material": "amorphous Sb₄₄Te₅₆", "family": "selector and phase-change alloys", "design": {"base": "Sb", "second": "Te", "second_percent": 56, "third": null, "third_percent": 0, "fourth": null, "fourth_percent": 0}, "nominal_atomic_percent": {"Sb": 44.0, "Te": 56.0}, "method": "One cell of this glass, which learned potentials quenched from the melt and DFT then relaxed. One cell's values scatter about the glass's. The melts were cooled under a load, which was chosen to bring six trial glasses near their measured densities. So fast a quench leaves more disorder than a real glass has, and the composition may really crystallise or unmix. VASP then calculated the cells in r²SCAN+rVV10 at one k-point, without spin. A cell counts as relaxed if no force is over 0.15 eV/Å. A learned potential proposes how the ions follow a strain or a field, and directions in which it slides are pinned. That can leave one cell's modulus a fifth too high. The moduli are Voigt's averages, an upper bound. Neighbours are counted within 0.4 Å of the sum of their covalent radii but not across four-membered rings, and their means are over the atoms. The mean bond length averages each kind of bond's median. The formation energy is from the elements' crystals and molecules, whose runs had their own cutoff and k-meshes, with no correction. The electrons' responses are plain r²SCAN's. The spectrum is of independent electrons on a finer mesh, with the empty bands raised by HSE06's shift. Tauc's line is fitted where α is 100,000 to 400,000 per cm. The index is at 1550 nm, from that spectrum alone. The index leaves out the defects' absorption, below the Tauc gap or under 0.25 eV in r²SCAN. A nearly gapless cell's index can be a fifth from the others'.", "check_against_measurements": {"summary": "Against measurements on chalcogenide films and glasses, this method's mean error, and its root-mean-square error in a change, were: density 3% low and 4% (32 cases, and 1 with no value); Young's modulus 14% low and 20% (32 cases); index 7% high and 11% (18 cases); dielectric constant κ 4% high and 24% (8 cases, and 2 with no value); Tauc gap 22% low and 29% (27 cases). Over amorphous materials of all sorts, they were 1% high and 2% for 50 bond lengths, and 1% high and 13% for 53 coordination numbers. Between like materials the Tauc gap did no better than predicting no change. There were too few cases to judge dielectric constant κ. No formation energy or thermal conductivity was compared.", "properties": {"density": {"bar": "met", "least_change_taken_as_resolved": "10%"}, "Young's modulus": {"bar": "missed, with an error in a change of 20%, against a bar of 13% and 44% for predicting no change", "least_change_taken_as_resolved": "22%"}, "refractive index": {"bar": "missed, with an error in a change of 11%, against a bar of 3.5% and 22% for predicting no change", "least_change_taken_as_resolved": "13%"}, "mean bond length": {"bar": "missed, with an error in a change of 2.7% among films, against a bar of 2% and 22% for predicting no change", "least_change_taken_as_resolved": "4%"}, "mean coordination number": {"bar": "missed, with an error in a change of 13% (15% among films), against a bar of 10% and 69% for predicting no change", "least_change_taken_as_resolved": "17%"}}, "failed": {"Tauc gap, between like materials": "an error in a change of 29%, against a bar of 9% and 24% for predicting no change"}}, "atoms_in_the_cell": {"Sb": 44, "Te": 56}, "density_g_per_cm3": 5.793, "youngs_modulus_gpa": 20.76, "mean_coordination": 2.7, "mean_bond_length_angstrom": 2.889, "formation_energy_ev_per_atom": 0.017, "refractive_index": 4.805, "tauc_gap_ev": 0.772, "bulk_modulus_gpa": 17.35, "shear_modulus_gpa": 7.981, "hse06_gap_between_levels_at_gamma_ev": 0.894, "failures": ["It gave no response to a field. The electrons didn't reach self-consistency."], "structure_from_the_learned_potential": {"cubic_cell_side_angstrom": 15.047, "positions_angstrom": {"Sb": [[10.248, 13.539, 7.506], [0.122, 0.902, 1.947], [10.435, 9.863, 6.826], [7.956, 0.31, 7.364], [13.309, 6.811, 9.868], [3.763, 13.117, 4.423], [3.398, 9.185, 2.91], [14.994, 11.294, 6.101], [0.165, 12.201, 13.824], [10.58, 11.412, 12.874], [6.458, 3.92, 0.77], [6.432, 2.605, 4.942], [1.857, 5.911, 10.744], [7.544, 6.029, 2.393], [11.797, 14.295, 0.235], [1.425, 1.416, 6.882], [6.631, 11.471, 7.583], [5.27, 9.953, 13.607], [14.042, 9.541, 1.516], [6.119, 0.126, 1.313], [8.565, 13.555, 12.728], [8.914, 6.824, 8.731], [12.01, 12.405, 3.617], [5.216, 9.723, 9.398], [2.386, 3.238, 14.179], [12.931, 1.689, 3.791], [2.322, 4.962, 6.733], [3.195, 8.588, 6.083], [9.803, 6.407, 12.229], [11.443, 8.275, 0.71], [1.754, 7.909, 14.454], [1.315, 14.93, 14.101], [7.556, 10.212, 1.914], [8.219, 2.905, 10.159], [13.059, 3.723, 7.47], [0.266, 8.831, 9.209], [3.306, 0.764, 10.587], [11.527, 2.925, 1.543], [9.915, 4.912, 5.216], [12.298, 6.031, 4.02], [3.712, 13.925, 12.782], [5.619, 6.342, 12.443], [14.934, 13.456, 9.973], [12.112, 1.415, 10.912]], "Te": [[6.146, 13.953, 8.968], [1.101, 3.636, 1.617], [9.171, 11.368, 9.03], [6.876, 14.764, 4.81], [9.401, 11.884, 5.101], [5.734, 8.058, 1.24], [14.327, 8.965, 13.609], [9.964, 14.743, 10.306], [5.998, 5.851, 4.821], [0.638, 1.05, 11.577], [5.666, 11.683, 11.396], [13.193, 0.756, 8.394], [14.61, 3.88, 5.028], [13.105, 9.809, 4.576], [4.78, 2.476, 2.612], [13.351, 1.622, 14.752], [12.187, 6.617, 7.045], [0.529, 5.137, 13.132], [11.461, 8.581, 10.863], [0.786, 3.851, 9.104], [2.329, 14.157, 8.423], [4.232, 4.398, 10.928], [4.164, 6.76, 8.047], [7.72, 4.191, 12.647], [13.613, 13.733, 5.531], [10.371, 8.174, 3.306], [2.914, 10.558, 0.208], [10.707, 11.199, 0.619], [7.206, 4.606, 8.189], [6.855, 12.167, 15.002], [10.908, 3.901, 10.042], [8.676, 7.595, 14.488], [3.447, 5.624, 3.865], [3.259, 11.071, 7.399], [3.338, 8.392, 11.95], [11.889, 4.77, 13.177], [13.486, 10.972, 8.716], [2.134, 0.533, 4.296], [0.488, 7.812, 6.528], [5.701, 10.714, 4.039], [7.461, 8.256, 10.701], [5.431, 1.079, 13.785], [8.733, 3.24, 3.15], [0.708, 7.48, 2.341], [3.708, 13.772, 1.642], [10.783, 2.47, 6.228], [1.722, 11.775, 11.342], [10.625, 15.018, 2.758], [12.739, 5.473, 0.794], [8.051, 8.333, 6.48], [9.468, 0.737, 14.082], [1.603, 11.45, 3.56], [4.022, 2.63, 7.132], [12.848, 13.175, 12.406], [14.187, 13.035, 1.585], [4.152, 5.392, 14.963]]}}, "structure_relaxed_by_dft": {"cubic_cell_side_angstrom": 15.303, "positions_angstrom": {"Sb": [[10.388, 13.94, 7.753], [15.093, 1.049, 1.747], [10.479, 10.09, 6.846], [8.01, 0.33, 7.433], [13.643, 7.025, 10.012], [3.806, 13.508, 4.641], [3.917, 9.512, 2.789], [15.097, 11.577, 6.175], [15.031, 12.446, 13.902], [10.46, 11.614, 13.008], [6.433, 3.856, 0.893], [6.429, 2.596, 5.087], [2.184, 5.999, 10.8], [7.601, 5.926, 2.569], [11.867, 14.645, 0.057], [1.39, 1.443, 7.035], [6.567, 11.65, 7.732], [5.515, 10.105, 13.784], [14.193, 9.739, 1.496], [5.94, 0.184, 1.449], [8.392, 13.701, 13.147], [9.096, 7.022, 8.867], [12.172, 12.507, 3.569], [5.327, 9.847, 9.662], [2.563, 3.417, 14.283], [13.032, 2.07, 3.598], [2.282, 5.125, 6.923], [3.385, 8.819, 6.218], [10.187, 6.515, 12.168], [11.639, 8.282, 0.327], [1.996, 8.034, 14.848], [1.102, 15.014, 14.32], [7.949, 10.497, 1.972], [8.298, 2.986, 10.318], [13.355, 3.813, 7.728], [0.38, 9.082, 9.381], [3.141, 0.716, 10.93], [11.653, 3.954, 1.756], [9.925, 4.922, 5.431], [12.192, 5.867, 3.815], [3.492, 13.99, 13.022], [5.855, 6.374, 12.721], [15.24, 13.639, 10.179], [12.144, 1.173, 11.024]], "Te": [[6.174, 14.193, 8.981], [1.158, 3.494, 1.524], [9.327, 11.636, 9.044], [7.037, 15.059, 4.842], [9.619, 12.13, 5.09], [6.283, 8.273, 1.188], [14.843, 9.118, 13.995], [9.799, 15.018, 10.448], [5.897, 5.995, 4.878], [0.5, 1.111, 11.924], [5.773, 11.89, 11.592], [13.409, 0.65, 8.573], [15.178, 3.734, 5.441], [13.299, 9.979, 4.704], [4.689, 2.542, 2.786], [13.431, 1.631, 14.801], [12.509, 6.677, 7.42], [0.805, 5.431, 13.278], [11.847, 8.798, 11.219], [0.921, 3.869, 9.42], [2.398, 14.36, 8.721], [4.456, 4.405, 11.272], [4.325, 6.949, 8.171], [7.99, 4.243, 12.848], [13.552, 13.922, 5.546], [10.624, 8.126, 2.982], [3.218, 10.735, 0.167], [10.754, 11.334, 0.45], [7.431, 4.802, 8.358], [6.924, 12.488, 0.09], [11.071, 3.769, 10.189], [9.145, 7.318, 14.645], [3.249, 5.777, 4.093], [3.396, 11.235, 7.734], [3.599, 8.464, 12.255], [12.184, 4.657, 12.998], [13.848, 11.23, 8.879], [1.879, 0.36, 4.492], [0.631, 8.182, 6.699], [5.994, 11.091, 4.009], [7.6, 8.277, 10.95], [5.228, 1.04, 14.175], [8.808, 3.189, 3.427], [0.926, 8.092, 2.463], [3.648, 13.974, 1.838], [11.062, 2.619, 6.506], [1.7, 11.886, 11.635], [11.104, 0.047, 2.776], [13.271, 5.718, 0.215], [8.132, 8.477, 6.601], [9.584, 0.661, 14.315], [2.017, 11.384, 3.959], [3.952, 2.756, 7.174], [12.683, 13.392, 12.363], [14.779, 12.583, 1.563], [4.249, 5.477, 0.08]]}}, "run_times": ["melt and quench on a learned NEP in LAMMPS, and an anneal on PET-MAD-S 1.6, 6 runs (100 atoms): 872 to 1,255 s each on 4 vCPUs (AMD EPYC, Intel Xeon).", "r²SCAN+rVV10 relaxation in VASP, 6 runs (100 atoms): 912 to 1,664 s each on 16 vCPUs (AMD EPYC, Intel Xeon).", "r²SCAN response to a field in VASP (100 atoms): 2,265 s on 16 vCPUs (Intel Xeon).", "r²SCAN+rVV10 force constants in VASP (100 atoms): 594 s on 16 vCPUs (Intel Xeon).", "r²SCAN+rVV10 elastic constants in VASP, 6 runs (100 atoms): 892 to 1,407 s each on 16 vCPUs (AMD EPYC, Intel Xeon).", "HSE06 levels in VASP, 4 runs (100 atoms): 155 to 217 s each on 16 vCPUs (AMD EPYC, Intel Xeon).", "r²SCAN optical spectrum in VASP, 4 runs (100 atoms): 414 to 1,736 s each on 16 vCPUs (AMD EPYC, Intel Xeon).", "r²SCAN response to a field in VASP, with no result, 3 runs: 61 to 6,497 s each on 16 vCPUs (AMD EPYC, Intel Xeon)."]}